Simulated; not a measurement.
{"formula": "SrLa3Te4", "space_group": "Cmmm", "property": "surface energy and work function", "of": {"face": "(1 1 0)", "termination": "half a plane of SrLa, with 2 Te at 1.88 Å beneath it as cut"}, "method": {"name": "r²SCAN+rVV10 on a slab", "program": "dft", "known_error": "In our r²SCAN tests, work functions were 0.2 eV too low on average and up to 0.7 (37 faces of 16 crystals), and five elements' mean surface energies within 21% of measurement; compounds' are untested."}, "notes": ["The surface stress is rough: in our test on one face of a metal, it went from 0.8 to 1.9 N/m with the mesh and the thickness.", "The cut leaves half of one plane on each side, and a face that ends in a whole plane can have very different values.", "The slab is bare and stoichiometric. A learned potential (PET-OMat) chose its cut and starting positions, from which r²SCAN+rVV10 relaxed it. A reconstruction may have been missed, and no other thickness was tried.", "The values leave out spin–orbit coupling."], "structure": {"cell": {"a": 9.214, "b": 12.999, "c": 4.58}, "sites": [["Sr", "2a", 0, 0, 0], ["La", "2b", 0.5, 0, 0], ["La", "4f", 0.25, 0.25, 0.5], ["Te", "4h", 0.251, 0, 0.5], ["Te", "4i", 0, 0.2504, 0]], "relaxed_in": "r²SCAN+rVV10", "starting_structure": "a calculated one from the Alexandria database", "slab": {"atoms": 32, "thickness_A": 15.0, "surface_cell": {"a": 7.97, "b": 9.16, "gamma": 90.0}}}, "values": {"surface_energy_J_per_m2": 1.03, "work_function_eV": 2.56, "tensile_surface_stress_averaged_over_directions_N_per_m": 0.2, "outer_atoms_move_out_from_slab_middle_A": {"Sr": -0.14, "La": -0.57}}, "ground_state": {"method": "r²SCAN+rVV10", "program": "dft", "energy_above_hull_meV_per_atom": 26, "magnetic_order": "none"}, "notes_on_the_results": {"notes": ["The cut breaks 8.2 La–Te (3.25 Å) and 8.2 Sr–Te (3.25 to 3.26 Å) bonds per nm², for the two new faces together.", "Another cut of this face gives 1.06 J/m², as the mean of its two sides.", "Another cut of this face gives 1.0 J/m², as the mean of its two sides."]}, "run_times": {"this_property": ["The learned potential PET-OMat, first guess at the structure, which DFT may not use (8 atoms): 8 s on 4 vCPUs (Intel Xeon).", "The learned potential PET-OMat, screening and relaxations of candidate slabs, 3 runs (at most 112 atoms): from 29 s (1 face) to 96 s (13 faces) on 16 vCPUs, summing to 2.8 min.", "r²SCAN+rVV10 relaxation in a fixed cell, 5 runs (cell with vacuum): from 28 s (16 atoms, 32 k-points, 5 steps) to 2.5 min (32 atoms, 24 k-points, 5 steps) on 16 vCPUs, summing to 6.0 min.", "r²SCAN+rVV10 single point, 7 runs: from 24 s (8 atoms, 756 k-points) to 2.7 min (16 atoms, 432 k-points) on 16 vCPUs, summing to 9.4 min.", "r²SCAN+rVV10 single point, 3 runs: from 47 s (8 atoms, 720 k-points) to 2.2 min (32 atoms, 36 k-points, cell with vacuum) on 4 vCPUs (Intel Xeon 6975P-C), summing to 3.9 min.", "Together these used 5.1 vCPU-hours.", "These runs were for 5 cuts of its faces together."]}}